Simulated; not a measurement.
{"formula": "K2Nd2PaSe6", "space_group": "C2/m", "property": "orbital make-up of the electronic states", "method": {"name": "r²SCAN+rVV10, with Löwdin's projections of the states", "program": "our DFT code", "known_error": "In our tests on 61 crystals, our DFT code and VASP agreed within 0.05 eV on a centre and 1 point on a share nine times in ten, but another choice of orbitals often changes a share by 10 to 60% of itself, and typically moves a centre by 0.1 eV, or by 0.3 for an early metal's d and 0.7 for a metal's p."}, "notes": ["Our DFT code projects the states on free atoms' orbitals, made orthogonal by Löwdin's method, and our own script averages over energy, so counts and shares are approximate.", "A shell's centre is the mean energy of the middle 80% of its filled states, over all its element's atoms, and its marks are the means around their 10% and 90% points. Its count includes its share of the bonds, so a formally empty shell has one too.", "Energies are from the valence-band top, and states are counted down to −12 eV, or −17 for K 3p, Nd 5d, Pa 6d and Se 4p. A shell may have gaps between its marks, so its centre is a mean and needn't be a level. Weight in a distant band can pull a mark far out, and the centre too.", "In reality the 5f states of Pa are much changed by spin–orbit coupling and by correlation, which are left out, so their figures are only a rough guide.", "The shares of the highest filled and the lowest empty state are means over any states that are degenerate with them. Those within 0.3 eV can differ, since a flatter band nearby can outweigh that state.", "The rest of the states lies in shells that aren't named, such as most elements' outer s, or in no orbital, as between the atoms. Most metals' empty p shells aren't projected on, so their neighbours' counts and shares take in part of that weight.", "The d shells of Nd and Pa are wide enough to take in part of the neighbours' states, so their weight in the filled states can be too high.", "These states are calculated without spin–orbit coupling, which would split Se 4p.", "The remaining notes are on the crystal's structure and ground state.", "Few compounds of Pa have been made, so a missing competing phase is likelier than usual.", "Nd is calculated as trivalent, with its 4f electrons held in the core, so their moment and levels are left out. Its PAW file is pslibrary's, regenerated with an added f projector that was set by agreement with VASP.", "A partly filled 5f shell has several states in r²SCAN, and a calculation can end in one that is up to 0.1 eV per atom above the lowest, with another gap and another ranking of the magnetic orders.", "r²SCAN puts the filled 5f levels of protactinium too high and the empty ones too low, so the real gap may be much wider than r²SCAN's.", "The ground state's values with spin–orbit coupling are our DFT code's without it, plus the changes that VASP finds in r²SCAN, since our DFT code can't add it with our PAW files that hold 4f electrons in the core.", "r²SCAN+rVV10 can choose the wrong magnetic order, or give one to a crystal that really has none."], "caution": "The crystal's structure or ground state is in some doubt; see the notes after the results.", "structure": {"cell": {"a": 7.398, "b": 12.747, "c": 8.037, "beta": 108.1}, "sites": [["K", "4g", 0, 0.1692, 0], ["Nd", "4h", 0, 0.334, 0.5], ["Pa", "2c", 0, 0, 0.5], ["Se", "4i", 0.2515, 0, 0.2913], ["Se", "8j", 0.2323, 0.1624, 0.7091]], "relaxed_in": "r²SCAN+rVV10", "starting_structure": "a calculated one from the Alexandria database"}, "values": {"filled_shells": {"K 3p": {"electrons_per_atom": 6.0, "centre_eV": -14.59, "lower_mark_eV": -14.7, "upper_mark_eV": -14.4}, "Nd 5d": {"electrons_per_atom": 1.8, "centre_eV": null, "lower_mark_eV": null, "upper_mark_eV": -2.6}, "Pa 6d": {"electrons_per_atom": 2.4, "centre_eV": null, "lower_mark_eV": null, "upper_mark_eV": -2.9}, "Pa 5f": {"electrons_per_atom": 1.8, "centre_eV": -1.05, "lower_mark_eV": -2.8, "upper_mark_eV": 0.0}, "Se 4p": {"electrons_per_atom": 4.7, "centre_eV": -2.98, "lower_mark_eV": -4.0, "upper_mark_eV": -2.1}}, "shares_within_0.3_eV_of_the_valence_band_top_percent": {"Pa 5f": 96, "Nd 5d": 2, "Se 4p": 1, "the rest": 1}, "shares_within_0.3_eV_of_the_conduction_band_bottom_percent": {"Pa 5f": 43, "Nd 5d": 36, "Pa 6d": 8, "Se 4p": 7, "the rest": 6}, "shares_of_the_highest_filled_state_percent": {"Pa 5f": 100}, "shares_of_the_lowest_empty_state_percent": {"Nd 5d": 56, "Pa 6d": 21, "Se 4p": 12, "the rest": 11}, "other_spins_edge_below_the_valence_band_top_eV": 1.77, "other_spins_edge_above_the_conduction_band_bottom_eV": 0.08, "top_and_bottom_have_opposite_spins": false}, "ground_state": {"method": "r²SCAN+rVV10", "program": "our DFT code", "energy_above_hull_meV_per_atom": 23, "magnetic_order_without_4f_moments": "ferromagnetic", "kind_of_order_is_decided_in_this_method": false}, "notes_on_the_results": {"notes": ["Part of Nd 5d lies far down, among the s bands, which pull its lower mark down to −11.0 eV, and can pull its centre too, which comes out at −3.86 eV, so neither is given as a value.", "Part of Pa 6d lies far down, among the s bands, which pull its lower mark down to −13.1 eV, and can pull its centre too, which comes out at −4.73 eV, so neither is given as a value.", "The highest energy at which K 3p holds most of the states is −14.52 eV, and the next band begins 0.90 eV above that.", "The remaining notes are on the crystal's structure and ground state.", "The ground state's moments on protactinium are the spins alone, without the orbital moments that spin–orbit coupling brings. The real moments on protactinium, and their order, may be quite different, or they may vanish.", "The magnetic order is undecided, since the lowest states are too close to rank with confidence."]}, "run_times": {"this_property": ["Our DFT code, r²SCAN+rVV10 single point with density of states (11 atoms, 100 k-points, 648-point k-mesh for the density of states, spin-polarised): 3.5 min on 16 vCPUs (Intel Xeon)."]}}